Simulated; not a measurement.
{"formula": "Rb5AgO2S", "space_group": "P4/mmm", "property": "band gap", "method": {"name": "HSE06, without phonons or spin–orbit coupling, but for the values that name the coupling", "program": "dft", "known_error": "In our tests on 80 compounds of Cu or Ag, HSE06 missed the measured gap by 0.35 eV on average, and was usually too narrow."}, "values": {"band_gap_eV": 2.6, "gap_type": "indirect, but nearly direct", "valence_top_at": "Z", "conduction_bottom_at": "Γ", "least_direct_gap_eV": 2.62, "least_direct_gap_at": "Γ", "band_gap_with_spin_orbit_eV": 2.57}, "structure": {"cell": {"a": 5.45, "c": 9.394}, "sites": [["Rb", "1a", 0, 0, 0], ["Rb", "4i", 0, 0.5, 0.2435], ["Ag", "1b", 0, 0, 0.5], ["O", "2g", 0, 0, 0.2869], ["S", "1c", 0.5, 0.5, 0]], "relaxed_in": "r²SCAN+rVV10", "starting_structure": "a calculated one, made by putting other elements into a structure from the Materials Project or the Crystallography Open Database and relaxing it with the learned potential PET-OMat"}, "ground_state": {"method": "r²SCAN+rVV10", "program": "dft", "energy_above_hull_meV_per_atom": 25, "band_gap_eV": 1.56, "magnetic_order": "none"}, "notes_on_the_results": {"notes": ["The gap with spin–orbit coupling is HSE06's, less the 0.03 eV that the coupling takes from the gap in r²SCAN on this structure."]}, "run_times": {"this_property": ["HSE06 single point with band energies (9 atoms, 75 k-points, bands at 3 k-points): 15 s on 16 vCPUs (Intel Xeon).", "r²SCAN single point, 2 runs (9 atoms): 5 s (36 k-points) and 13 s (128 k-points) on 4 vCPUs.", "r²SCAN single point with band energies, 2 runs (9 atoms, 36 k-points): 6 s (bands at 17 k-points) and 8 s (bands at 43 k-points) on 4 vCPUs (AMD EPYC).", "r²SCAN+SOC single point with band energies (9 atoms, 36 k-points, with a search for the band edges over many further k-points): 9 s on 16 vCPUs (Intel Xeon).", "Together these used 8.5 vCPU-minutes.", "Of these, the runs added for a study of the band edges with spin–orbit coupling (methods run: r²SCAN, r²SCAN+SOC) used 4.5 vCPU-minutes.", "A calculation may also rest on runs that weren't added for it."]}}